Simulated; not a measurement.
{"formula": "Ag4Zn3Ga4", "space_group": "Pmmm", "property": "electric field gradients and quadrupole couplings", "method": {"name": "r²SCAN", "program": "dft", "known_error": "In our tests on 74 crystals, 83 quadrupole couplings of various elements lay typically 10% from the measured ones, and within 25% four times in five, though small ones can be far off."}, "notes": ["The gradients are for atoms at rest. Vzz is the tensor's principal value of largest size. A coupling is the size of eQVzz/h, for the isotope's tabulated quadrupole moment Q (Stone, IAEA, INDC(NDS)-0833, 2021). A site's number counts its element's sites in the structure's order."], "caution": "Some of these results are doubtful; see the notes after them.", "values": {"sites": {"Ag1": {"Vzz_1e21_V_per_m2": -0.82, "asymmetry": 0.57}, "Ag2": {"Vzz_1e21_V_per_m2": 1.86, "asymmetry": 0.63}, "Zn1": {"Vzz_1e21_V_per_m2": -1.9, "asymmetry": 0.1, "isotope": "67Zn", "quadrupole_coupling_size_MHz": 5.6, "highest_NQR_line_MHz": 1.68}, "Zn2": {"Vzz_1e21_V_per_m2": -0.99, "asymmetry": 0.05, "isotope": "67Zn", "quadrupole_coupling_size_MHz": 2.93, "highest_NQR_line_MHz": 0.878}, "Ga1": {"Vzz_1e21_V_per_m2": 2.22, "asymmetry": 0.88, "Vzz_axis": "along b (towards a neighbouring Ga)", "isotope": "69Ga", "quadrupole_coupling_size_MHz": 9.19, "highest_NQR_line_MHz": 5.15}, "Ga2": {"Vzz_1e21_V_per_m2": -3.49, "asymmetry": 0.24, "Vzz_axis": "along c (towards a neighbouring Ga)", "isotope": "69Ga", "quadrupole_coupling_size_MHz": 14.4, "highest_NQR_line_MHz": 7.28}}}, "structure": {"cell": {"a": 2.82, "b": 2.877, "c": 22.665}, "sites": [["Ag", "2q", 0, 0, 0.3581], ["Ag", "2s", 0.5, 0, 0.0851], ["Zn", "1e", 0, 0.5, 0], ["Zn", "2t", 0.5, 0.5, 0.272], ["Ga", "2q", 0, 0, 0.1889], ["Ga", "2t", 0.5, 0.5, 0.4448]], "relaxed_in": "r²SCAN", "starting_structure": "a calculated one from the Alexandria database"}, "ground_state": {"method": "r²SCAN", "program": "dft", "energy_above_hull_meV_per_atom": 66, "magnetic_order": "none"}, "notes_on_the_results": {"notes": ["At Ga1, a coarser mesh of k-points changes the gradient by 22%.", "By Löwdin's projections, Ga1's p orbital along the axis of Vzz holds 0.72 electrons, and the two across it 0.90 each on average; Ga2's p orbital along the axis of Vzz holds 0.83 electrons, and the two across it 0.69 each on average. These counts move charge from anions to cations, so they compare only between sites with like neighbours, and to about 0.03 electron. In our tests an imbalance of under 0.2 electron followed the gradient poorly.", "At Ag1, Ag2, Zn1 and Zn2, a coarser mesh of k-points may change the gradient by up to a quarter, or by 0.04 × 10²¹ V/m² where it is small.", "Where the asymmetry is near 1, Vzz's sign and axis say little.", "The remaining notes are on the crystal's structure and ground state.", "The crystal's relaxation began in space group P-1 with 11 atoms in the primitive cell, and ended within 0.03 Å of the higher symmetry of space group Pmmm."]}, "run_times": {"this_property": ["r²SCAN single point with electric field gradients, 2 runs (11 atoms): 18 s (540 k-points) and 22 s (960 k-points) on 16 vCPUs (AMD EPYC).", "r²SCAN single point (11 atoms, 540 k-points): 19 s on 16 vCPUs (AMD EPYC).", "Together these used 16 vCPU-minutes."]}}